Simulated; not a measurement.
{"formula": "Fr2KYCl6", "space_group": "Fm-3m", "property": "refractive index and optical absorption", "method": {"name": "r²SCAN+rVV10 by independent particles, moved to HSE06's gap, without excitons, local fields, phonons or spin–orbit coupling", "program": "dft", "known_error": "In our tests on 54 crystals with direct gaps over 1.2 eV, it missed the refractive index measured below the gap by 3% on average, while Abbe numbers were about a quarter too high, and absorption near the edge was often only half the measured."}, "notes": ["The onsets rest on HSE06's gap, which is too narrow in such halides, and leave out excitons, which lower a real edge and so take back part of that error. In our tests on five, that gap lay from 1.5 eV under the measured edge of absorption to 0.3 above it.", "The remaining notes are on the crystal's structure and ground state.", "Nearly all the compounds of Fr from which the hull is built are copies of like elements' compounds, so a missing competing phase is likelier than usual.", "The gap of a halide in r²SCAN+rVV10 is typically 25 to 35% too narrow, by our tests."], "structure": {"cell": {"a": 11.109}, "sites": [["Fr", "8c", 0.25, 0.25, 0.25], ["K", "4a", 0, 0, 0], ["Y", "4b", 0.5, 0.5, 0.5], ["Cl", "24e", 0.2644, 0, 0]], "relaxed_in": "r²SCAN+rVV10", "starting_structure": "a guess, made by putting other elements into another crystal's structure, with its cell estimated from like compounds, by learned potentials and a fit to DFT's volumes"}, "values": {"refractive_index_at_long_wavelengths": 1.66, "electronic_permittivity": 2.76, "refractive_index_at_589_nm": 1.68, "abbe_number": 44, "onset_of_direct_absorption_at_1_per_μm_eV": 6.59, "onset_above_band_gap_eV": 0.19, "onset_of_direct_absorption_at_10_per_μm_eV": 6.72, "direct_absorption_at_589_nm_per_μm": 0, "efficiency_of_an_ideal_solar_cell_0.5_μm_thick_by_direct_absorption_percent": 0.0}, "ground_state": {"method": "r²SCAN+rVV10", "program": "dft", "energy_above_hull_meV_per_atom": 0, "magnetic_order": "none"}, "notes_on_the_results": {"notes": ["Every transition is moved up by 0.70 eV, which makes the least direct gap 6.40 eV, as in HSE06. That is also its band gap.", "The transition across r²SCAN+rVV10's least direct gap, at Γ, is forbidden or nearly so: its Kane energy 2|p|²/m is under 0.01 eV. The first transition at that point whose mean Kane energy is 1 eV or more lies 0.20 eV higher.", "Up to 13 eV, the mean ε₂, smoothed by 0.1 eV, has 5 peaks, of which the lowest in energy and the most prominent are 4.4 at 7.1 eV, 4.0 at 9.3 eV, 4.3 at 10.1 eV and 2.8 at 11.5 eV."]}, "run_times": {"this_property": ["HSE06 single point with band energies (10 atoms, 16 k-points, bands at 2 k-points): 7 s on 16 vCPUs (AMD EPYC).", "r²SCAN+rVV10 single point with independent-particle optics, 2 runs (10 atoms, 4×4×4 k-mesh): 37 s (1 k-point for the optics, 41 empty bands) and 84 s (69 empty bands, k·p interpolation between the k-points) on 4 vCPUs.", "Together these used 9.9 vCPU-minutes."]}}